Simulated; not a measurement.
{"subject": "Diffusion of one Y adatom on Rh(110)", "series": ["Adatoms on Rh(110), in which the adatom changes", "Y adatoms on metals' fcc (110) faces, in which the substrate's metal changes"], "substrate": "The cell has Rh₈₄ and one adatom, in 10.69 × 11.34 Å at 90°, and is 23.5 Å high. It was cut from the fcc crystal (a = 3.780 Å in PBEsol), with close-packed rows along x, and its lowest 36 atoms are held. The clean slab was relaxed in each semilocal method, also from one random shake, which found nothing lower by over 0.02 eV. No other reconstruction was tried, whatever the real face does.", "method": {"PBEsol": "Plane-wave PAW in the DFT code, with a cutoff of 420 eV (the middle of a smooth one), 3 × 3 k-points centred on Γ, Gaussian smearing of 0.15 eV extrapolated to zero, and a dipole correction. Sites and saddles were run without spin, unless a test of each found a lower magnetic state. Each site and saddle is converged to 0.03 eV/Å on DFT's own forces, and each saddle's DFT curvature along its path is negative or nearly zero, unless a doubt says otherwise. Forces had an SCF tolerance of 1e-6 eV an atom, which is looser than the default. Each energy had the default, and the program's search for lower electronic states. In a magnetic slab that search keeps the order of the slab's moments.", "r²SCAN+rVV10": "Converged in the same way at its own lattice constant (+0.2%), with a cutoff of 450 eV. Its points began at PBEsol's, and it had no search of its own for other sites or paths.", "RPBE": "Converged in the same way at its own lattice constant (+1.9%), with a cutoff of 420 eV. Its points began at PBEsol's, and it had no search of its own for other sites or paths.", "search": "The learned potential PET-MAD-S v1.6.0, corrected to this case's 23 PBEsol points, proposed the structures. From 7 unlike places it found 1 site and traced 2 paths between sites, and 2 exchanges with one surface atom, of which DFT followed the lowest if it came within about 0.6 eV of the hops. Every energy here is DFT's, but which sites a saddle joins, and the stability of each point in other directions, rest on that corrected potential.", "left_out": "The energies have no zero-point or thermal part, and no spin–orbit coupling. The cell is neutral, and the surface has no defects but those named."}, "known_errors": ["Against 87 measured barriers on flat faces, mostly of metals, r²SCAN+rVV10's median error is 26% (0.08 eV), more often too high than too low, which misses our mark of 20%. Between cases that share an adatom or a substrate and differ by over 0.1 eV, it has the right order in 169 of 186 pairs, with a mean error of 47% of the mean difference. The measurements have errors too, and those of different laboratories sometimes differ severalfold. On the 67 that all three have, the median errors are 25% in r²SCAN+rVV10, 26% in PBEsol and 19% in RPBE.", "Against 26 measured adsorption energies of metal atoms, nearly all on metals, r²SCAN+rVV10's median error is 26% (0.53 eV; always guessing the measured median gives 15%), and it binds too strongly in 21. That misses our mark of 10%.", "A harder search from other starts, begun on another potential, was made for 24 random cases of this sort. It changed none of 31 barriers by over 0.03 eV, and 2 more had a value in only one of the searches. Rearranged structures are only met by chance, and it met one over 0.1 eV below the usual search's lowest in 1 of those cases. In one its lowest site was 1.6 eV (20%) higher.", "In 15 random cases on flat metals, two more layers with a finer k-mesh and more vacuum changed barriers by a mean of 0.01 eV (2% of their mean size) and at most 0.03 eV, and adsorption energies by a mean of 0.04 eV (1% or less of their mean size) and at most 0.14 eV. In 1 case the larger cell gave no barrier. In one more the two cells' lowest sites were unlike structures, 2.8 eV apart.", "In 11 random cases on flat metals, a wider cell changed barriers by a mean of 0.01 eV (3% of their mean size) and at most 0.07 eV, and adsorption energies by a mean of 0.04 eV (1% of their mean size) and at most 0.11 eV. In one more the two cells' lowest sites were unlike structures, 1.1 eV apart."], "meanings": "An adsorption energy is from the clean slab and the free atom, and is negative where the atom binds. A barrier for hopping is the highest saddle on the lowest route that was found from the adatom's lowest site to a copy of it, less that site's energy. A structure counts as rearranged, and not as a site, if an atom of the slab has left its place, or if the adatom lies over 2 Å below where it would touch the slab from above (by covalent radii). In an exchange the adatom takes a surface atom's place, and that atom becomes the adatom. Its barrier also counts from the lowest site.", "doubts": ["Some of these results are doubtful; see the notes after them."], "energies_eV": {"barrier for hopping, in the easiest direction": {"PBEsol": 0.098, "r²SCAN+rVV10": 0.063, "RPBE": 0.088}, "barrier for hopping, in any other direction": {"PBEsol": 1.253, "r²SCAN+rVV10": 1.191, "RPBE": 1.112}, "barrier for exchange with a surface atom": {"PBEsol": 0.662, "r²SCAN+rVV10": 0.498, "RPBE": 0.536}, "adsorption energy": {"PBEsol": -7.206, "r²SCAN+rVV10": -6.859, "RPBE": -6.025}}, "agreement_between_methods": ["The barrier for hopping spans 0.035 eV among these 3 methods, or 42% of their mean size.", "The adsorption energy spans 1.181 eV among these 3 methods, or 18% of their mean size.", "Of the easiest hop and exchange, the easiest hop is lower in PBEsol, r²SCAN+rVV10 and RPBE.", "They agree on the sign of each energy that more than one of them gives."], "rates_per_second": {"about": "At 25, 100, 250 and 400 °C, for crossing one copy of that saddle from the site that its barrier counts from, by transition-state theory with no tunnelling or recrossing. Every method takes PBEsol's prefactors, which treat the adatom alone, on a held slab, as a quantum harmonic oscillator. The prefactors haven't been checked against measurements, and an error of 0.1 eV in a barrier changes a rate 49-fold at 25 °C and 5.6-fold at 400 °C.", "hopping, in the easiest direction": {"prefactor": "1.1e12, 1.1e12, 1.1e12, 1.1e12 (from vibrations of 1.4, 3.1 and 5.2 THz at the site, and 3.9 and 5.0 THz across the saddle)", "note": "The barrier is under 3 kT from 25 °C in r²SCAN+rVV10, and from 100 °C in RPBE, and from 250 °C in PBEsol. The motion is then no longer by separate hops, and the rate is only a scale.", "PBEsol": "2.4e10, 5.3e10, 1.3e11, 2.1e11", "r²SCAN+rVV10": "9.6e10, 1.6e11, 2.8e11, 3.8e11", "RPBE": "3.6e10, 7.2e10, 1.6e11, 2.4e11", "fastest_over_slowest": "3.9, 3, 2.2, 1.8"}, "hopping, in any other direction": {"prefactor": "1.4e12, 1.4e12, 1.4e12, 1.4e12 (from vibrations of 1.4, 3.1 and 5.2 THz at the site, and 2.6 and 5.9 THz across the saddle)", "PBEsol": "9.2e-10, 1.7e-5, 1.2e0, 5.8e2", "r²SCAN+rVV10": "1.0e-8, 1.1e-4, 4.7e0, 1.7e3", "RPBE": "2.2e-7, 1.3e-3, 2.7e1, 6.6e3", "fastest_over_slowest": "2.4e2, 80, 23, 11"}, "exchange with a surface atom": {"prefactor": "1.1e12, 1.1e12, 1.1e12, 1.1e12 (assumed to be that for hopping in the easiest direction, so these rates may be tenfold off or more)", "PBEsol": "7.2e0, 1.3e3, 4.7e5, 1.2e7", "r²SCAN+rVV10": "4.2e3, 2.1e5, 1.8e7, 2.1e8", "RPBE": "9.7e2, 6.4e4, 7.6e6, 1.1e8", "fastest_over_slowest": "5.9e2, 1.6e2, 38, 17"}}, "routes_in_PBEsol": {"barrier for hopping, in the easiest direction": "The route runs along the close-packed rows. On the corrected potential the route has 1 move, of 2.7 Å, and advances by (-2.7, 0.0) Å.", "barrier for hopping, in any other direction": "The route runs across the close-packed rows. On the corrected potential the route has 1 move, of 3.8 Å, and advances by (0.0, -3.8) Å.", "barrier for exchange with a surface atom": "On the corrected potential the Rh atom that is pushed out ends 4.9 Å from where the adatom was, across the close-packed rows."}, "sites_and_saddles_in_PBEsol": {"lowest site": {"place": "a hollow of the trough", "nearest_neighbours_A": "1 Rh at 2.72, 4 Rh at 2.77", "height_over_the_clean_slab's_outermost_atom_A": 1.51, "most_displaced_atom_of_the_slab": "Rh, by 0.05 Å", "adatom's_Bader_charge_e": 1.43, "adatom's_Hirshfeld_moment_muB": 0.0, "change_in_the_work_function_eV": -0.83, "atoms_around_the_adatom_A": "Y 0.00 0.00 0.00; Rh 0.00 0.00 -2.72; Rh 1.35 -1.92 -1.47; Rh -1.35 -1.92 -1.47; Rh 1.35 1.92 -1.47; Rh -1.35 1.92 -1.47; Rh 2.66 0.00 -2.65; Rh -2.66 0.00 -2.65"}, "saddle of the hop in the easiest direction": {"energy_over_the_lowest_site_eV": 0.098, "place": "a long bridge, in the trough", "nearest_neighbours_A": "2 Rh at 2.50, 2 Rh at 2.99", "height_over_the_clean_slab's_outermost_atom_A": 1.5, "most_displaced_atom_of_the_slab": "Rh, by 0.12 Å", "adatom's_Bader_charge_e": 1.42, "adatom's_Hirshfeld_moment_muB": 0.0, "change_in_the_work_function_eV": -0.87, "adatom's_rough_share_of_the_motion_along_the_path": 0.99, "atoms_around_the_adatom_A": "Y 0.00 0.00 0.00; Rh -0.01 -2.01 -1.49; Rh -0.01 2.01 -1.49; Rh 1.34 0.00 -2.67; Rh -1.35 0.00 -2.67; Rh 2.67 -1.90 -1.47; Rh 2.67 1.90 -1.47; Rh -2.68 -1.90 -1.47; Rh -2.68 1.90 -1.47"}, "saddle of the hop in another direction": {"energy_over_the_lowest_site_eV": 1.253, "place": "a short bridge, on a row", "nearest_neighbours_A": "2 Rh at 2.42", "height_over_the_clean_slab's_outermost_atom_A": 1.98, "most_displaced_atom_of_the_slab": "Rh, by 0.10 Å", "adatom's_Bader_charge_e": 1.27, "adatom's_Hirshfeld_moment_muB": 0.0, "change_in_the_work_function_eV": -1.13, "adatom's_rough_share_of_the_motion_along_the_path": 0.98, "atoms_around_the_adatom_A": "Y 0.00 0.00 0.00; Rh 1.43 -0.01 -1.95; Rh -1.43 -0.01 -1.95; Rh 0.00 1.87 -3.16; Rh 0.00 -1.88 -3.16; Rh 1.33 3.77 -1.96; Rh -1.34 3.77 -1.96; Rh 1.33 -3.78 -1.96; Rh -1.34 -3.78 -1.96; Rh 4.02 -0.01 -1.98; Rh -4.03 -0.01 -1.98"}, "saddle of the exchange": {"energy_over_the_lowest_site_eV": 0.662, "nearest_neighbours_A": "1 Rh at 2.53, 1 Rh at 2.65, 2 Rh at 2.79", "height_over_the_clean_slab's_outermost_atom_A": 1.19, "most_displaced_atom_of_the_slab": "Rh, by 1.14 Å, with its neighbours 2 Rh at 2.51, 1 Y at 2.53 Å", "adatom's_Bader_charge_e": 1.45, "adatom's_Hirshfeld_moment_muB": 0.0, "change_in_the_work_function_eV": -0.56, "adatom's_rough_share_of_the_motion_along_the_path": 0.2, "atoms_around_the_adatom_A": "Y 0.00 0.00 0.00; Rh 0.00 -2.46 -0.60; Rh 0.00 2.38 -1.18; Rh -1.35 0.40 -2.41; Rh 1.35 0.40 -2.41; Rh -2.59 -1.52 -1.15; Rh 2.59 -1.52 -1.15; Rh -2.67 2.30 -1.16; Rh 2.67 2.30 -1.16; Rh 0.00 -1.48 -3.72"}, "end of the exchange": {"nearest_neighbours_A": "1 Rh at 2.74, 1 Rh at 2.78, 1 Rh at 2.85, 1 Rh at 2.90, 1 Rh at 2.91, 1 Rh at 2.92, 1 Rh at 2.98, 1 Rh at 3.13", "height_over_the_clean_slab's_outermost_atom_A": 0.59, "most_displaced_atom_of_the_slab": "Rh, by 2.87 Å, with its neighbours 1 Rh at 2.49, 1 Rh at 2.53, 1 Rh at 2.55, 1 Y at 2.74, 1 Rh at 2.75 Å", "place": "in the place of the atom that it pushed out", "adatom's_Bader_charge_e": 1.58, "adatom's_Hirshfeld_moment_muB": 0.0, "change_in_the_work_function_eV": -0.38, "atoms_around_the_adatom_A": "Y 0.00 0.00 0.00; Rh 1.78 -1.96 0.71; Rh -2.72 -0.04 -0.60; Rh -1.26 1.83 -1.79; Rh -1.27 -1.89 -1.78; Rh 2.85 -0.06 -0.56; Rh 1.44 1.82 -1.78; Rh 1.42 -1.89 -1.82; Rh 0.09 -0.03 -3.13; Rh 0.09 3.72 -0.59; Rh 0.09 -3.74 -0.54; Rh -2.58 -0.03 -3.16; Rh 2.76 -0.03 -3.17"}}, "clean_surface": {"work_function_eV": {"PBEsol": 4.78, "r²SCAN+rVV10": 4.71, "RPBE": 4.5}, "top_layer's_d_band_centre_from_the_Fermi_level_eV": {"PBEsol": {"Rh": -1.75}}, "largest_Hirshfeld_moment_of_an_atom_muB": {"PBEsol": 0.0, "r²SCAN+rVV10": 0.97, "RPBE": 0.0}}, "free_atom": {"moment_muB": {"PBEsol": 1.0, "r²SCAN+rVV10": 1.0, "RPBE": 1.0}}, "notes_on_the_results": {"doubts": ["The clean slab is magnetic in r²SCAN+rVV10 (up to 0.97 μB on an atom), but not in PBEsol and RPBE. That magnetism may be an error of the functional, which its values then carry."]}, "run_times": ["r²SCAN+rVV10 relaxation of a bulk metal in the DFT code (1 atoms): 9 s on 8 vCPUs (AMD EPYC).", "r²SCAN+rVV10 relaxation of a clean slab (84 atoms): 2,043 s on 16 vCPUs (AMD EPYC).", "PBEsol relaxation of a bulk metal in the DFT code (1 atoms): 8 s on 8 vCPUs (AMD EPYC).", "PBEsol relaxation of a clean slab, 2 runs (84 atoms): 88 to 456 s each on 16 vCPUs (AMD EPYC).", "search for sites and paths on the learned potential PET-MAD-S v1.6.0 (85 atoms): 212 s on 8 vCPUs (AMD EPYC).", "PBEsol single points that steer the search in the DFT code, 5 runs (85 atoms): 10 to 17 s each on one H100.", "search for sites and paths on the learned potential PET-MAD-S v1.6.0, corrected to the DFT points so far, 3 runs (85 atoms): 176 to 439 s each on 8 vCPUs (AMD EPYC, Intel Xeon).", "PBEsol points that settle a minimum, and its search for lower states, in the DFT code, 2 runs (85 atoms): 33 to 50 s each on one H100.", "PBEsol points that settle a saddle, and its search for lower states, in the DFT code, 3 runs (85 atoms): 44 to 66 s each on one H100.", "PBEsol single point of a clean slab, with the search for lower states, in the DFT code (84 atoms): 378 s on 16 vCPUs (AMD EPYC).", "PBEsol states of a free atom in the DFT code (1 atoms): 35 s on 8 vCPUs (Intel Xeon).", "PBEsol single points for the adatom's vibrations in the DFT code, 3 runs (85 atoms): 28 to 30 s each on one H100.", "r²SCAN+rVV10 single point of a clean slab, with the search for lower states, in the DFT code (84 atoms): 506 s on 16 vCPUs (AMD EPYC).", "r²SCAN+rVV10 states of a free atom in the DFT code (1 atoms): 132 s on 8 vCPUs (Intel Xeon).", "r²SCAN+rVV10 points that settle a minimum, and its search for lower states, in the DFT code (85 atoms): 58 s on one H100.", "r²SCAN+rVV10 points that settle a saddle, and its search for lower states, in the DFT code, 3 runs (85 atoms): 63 to 87 s each on one H100.", "RPBE relaxation of a bulk metal in the DFT code (1 atoms): 8 s on 8 vCPUs (AMD EPYC).", "RPBE relaxation of a clean slab, 2 runs (84 atoms): 84 to 387 s each on 16 vCPUs (AMD EPYC).", "RPBE single point of a clean slab, with the search for lower states, in the DFT code (84 atoms): 395 s on 16 vCPUs (AMD EPYC).", "RPBE states of a free atom in the DFT code (1 atoms): 20 s on 8 vCPUs (AMD EPYC).", "RPBE points that settle a minimum, and its search for lower states, in the DFT code (85 atoms): 50 s on one H100.", "RPBE points that settle a saddle, and its search for lower states, in the DFT code, 3 runs (85 atoms): 51 to 66 s each on one H100."]}